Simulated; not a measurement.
{"molecule": "SiH(NCO)", "what": "The cross section and rate for the ionisation of hydrido(isocyanato)silicon by electrons, with its polarisability, in the gas", "formula": "CHNOSi", "ligands": {"NCO": "isocyanato"}, "about": "Each species is calculated as one molecule in vacuum, in its lowest form found. Molecules are chosen to fill series, and some have never been made.", "series": ["The ions of MH(NCO), in the gas", "The ions of Si(NCO)X, in the gas", "The ions of SiHX, in the gas", "The ions of SiHₙ(NCO), in the gas", "The ions of SiH₂₋ₙ(NCO)ₙ, in the gas"], "method": {"structure": "The lowest form found of the neutral, a singlet, from starts that the learned potential OrbMol-v2 proposed. It was relaxed in ωB97X-D3(BJ), in PySCF.", "cross_section": "The binary-encounter-Bethe (BEB) model of Kim and Rudd (Phys. Rev. A 50, 3954), a formula with no fitted constant, on the binding and kinetic energies of Hartree–Fock orbitals from PySCF 2.15.1. Those are in def2-TZVP. The level with the largest share (96%) of the orbital that ωB97X-D3(BJ)'s ion lacks is moved to ωB97M-V's vertical ionisation energy, as is any that lies above that, and the others keep Hartree–Fock's energies, which are often too deep. The rates depend strongly on those levels, so they're rougher than the peak. It's the total over all the ions that a collision gives, but leaves out excitation followed by autoionisation. Orbitals of like energies are listed together. Atoms beyond Ne have that basis uncontracted, and SBKJC core potentials, after Huo and Kim (Chem. Phys. Lett. 319, 576). Ionisation from those cores is left out.", "on_G₀W₀'s_levels": "The same sum, on ωB97X-D3(BJ)'s orbitals in that basis, with their binding energies from PySCF's G₀W₀ (density-fitted, by analytic continuation), and with no level moved. Each estimates a band of the photoelectron spectrum, without spin–orbit coupling, though beyond about 20 eV a real band often breaks up into satellites. Levels that DFT puts deeper than 40 eV only keep DFT's energies, and are marked so. A level's make-up is Löwdin's, in the free atoms' orbitals.", "dipole_and_polarisability": "ωB97M-V without its VV10 term, in PySCF, with all electrons in x2c-TZVPPall and diffuse functions. The polarisability is the electronic part alone, from the dipole in small static fields."}, "checks_against_measurements": ["On 13 measured peak cross sections of main-group molecules (etchants, CO2 and halides of Si, Ga, Ge and Sn), BEB on Hartree–Fock's levels is off by a mean of 1.54 Å² (20.6%), and it misses the limits that were set beforehand (20% in values, 50% in their differences, and 85% of those with the right sign). Its mean signed error is -9.8%, and its largest is 3.71 Å². Its differences between related molecules are 38% off, and 10 of the 11 that are clearly not zero have the right sign. On those 13, BEB on G₀W₀'s levels is off by 22.7%, and misses the limits too. On 7 more (alcohols, oxides of nitrogen and C2H2), which are too few to judge, the two are off by 12.5% and 20.6%, or 16.1% and 19.5% with a rough value for SiMe4.", "The rates, and the cross sections away from the peak, aren't checked.", "On 240 measured photoelectron bands up to 20 eV, of 50 small closed-shell molecules with no metal (matched in order), G₀W₀ is off by a mean of 0.24 eV (1.6%) and at most 1.0 eV, which passes the limit of 3% that was set beforehand. On 58 measured first bands of closed shells, many with heavy atoms, G₀W₀ is off by a mean of 0.15 eV (1.3%) and at most 0.5 eV, which passes the limit of 3% that was set beforehand. Radicals' aren't checked.", "On 16 measured polarisabilities (of hydrides, halides, three metallocenes and OsO4), ωB97M-V is off by a mean of 0.31 Å³ (3.6%), which passes the limit of 6% that was set beforehand, as do its trends. It had no case like this one, so this counts as unchecked."], "vertical_ionisation_energy_eV": {"ωB97M-V": 9.14, "PBE0-D3(BJ)": 9.01, "r²SCAN-D4": 8.88, "B2GP-PLYP-D3(BJ)": 9.05, "CCSD(T)": 9.21}, "Hartree–Fock_orbitals_[binding_eV,kinetic_eV,electrons]": [[9.2, 18.9, 2, "moved to the ionisation energy"], [12.8, 47.6, 2], [13.4, 45.5, 2], [15.2, 21.6, 2], [17.9, 46.1, 4], [20.0, 67.7, 2], [22.5, 41.5, 2], [34.3, 58.5, 2], [40.2, 75.2, 2], [310.6, 435.9, 2], [424.2, 601.8, 2], [561.1, 794.4, 2]], "BEB_cross_section_Å²": {"10 eV": 0.188, "12 eV": 0.632, "15 eV": 1.41, "20 eV": 2.93, "30 eV": 5.31, "50 eV": 7.23, "70 eV": 7.67, "100 eV": 7.49, "200 eV": 6.01, "500 eV": 3.57, "1000 eV": 2.17}, "its_peak": {"eV": 75, "Å²": 7.68}, "BEB_rate_coefficient_for_Maxwellian_electrons_m³_per_s": {"kT = 2 eV": {"value": 3e-16, "with_the_methods'_highest_and_lowest_ionisation_energies": [2.9e-16, 3.5e-16]}, "kT = 3 eV": {"value": 2e-15, "with_the_methods'_highest_and_lowest_ionisation_energies": [2e-15, 2.3e-15]}, "kT = 5 eV": {"value": 1.2e-14, "with_the_methods'_highest_and_lowest_ionisation_energies": [1.1e-14, 1.2e-14]}, "kT = 10 eV": {"value": 5.5e-14, "with_the_methods'_highest_and_lowest_ionisation_energies": [5.5e-14, 5.7e-14]}}, "on_G₀W₀'s_levels": {"G₀W₀_levels_[binding_eV,kinetic_eV,electrons,make-up]": [[9.3, 22.1, 2, "41% Si 3p, 24% Si 3s"], [12.0, 50.2, 2, "55% N 2p, 37% O 2p"], [12.4, 46.2, 2, "46% N 2p, 34% O 2p"], [14.3, 24.5, 2, "36% H 1s, 23% Si 3s"], [16.3, 45.4, 4, "40% O 2p, 36% C 2p"], [17.7, 70.4, 2, "67% O 2p, 21% O 2s"], [20.1, 37.9, 2, "50% N 2p, 23% Si 3s"], [29.2, 59.9, 2, "46% N 2s, 26% C 2p"], [34.3, 76.4, 2, "55% O 2s"], [283.7, 435.2, 2, "99% C 1s", "DFT's"], [392.9, 601.2, 2, "100% N 1s", "DFT's"], [524.5, 793.7, 2, "100% O 1s", "DFT's"]], "BEB_cross_section_Å²": {"10 eV": 0.134, "12 eV": 0.53, "15 eV": 1.44, "20 eV": 3.21, "30 eV": 5.82, "50 eV": 7.93, "70 eV": 8.4, "100 eV": 8.19, "200 eV": 6.56, "500 eV": 3.88, "1000 eV": 2.37}, "its_peak": {"eV": 74, "Å²": 8.41}, "BEB_rate_coefficient_for_Maxwellian_electrons_m³_per_s": {"kT = 2 eV": 2.8e-16, "kT = 3 eV": 2e-15, "kT = 5 eV": 1.2e-14, "kT = 10 eV": 6e-14}, "agreement": "Its first level, at 9.31 eV, is 2% above ωB97M-V's vertical ionisation energy. Its peak is 9% above that on Hartree–Fock's levels, and its rate at kT = 3 eV is within 1% of theirs."}, "in_ωB97M-V": {"dipole_moment_D": 1.4, "mean_polarisability_Å³": 8.17}, "atoms_in_ωB97X-D3(BJ)_Å": "Si 0.000 0.000 0.000; H -1.209 -0.724 0.573; O 2.008 1.995 2.777; C 1.284 1.351 2.132; N 0.502 0.672 1.516", "run_times": ["ωB97X-D3(BJ) relaxations of a neutral species, with its vibrations, and its single points in four functionals and with spin–orbit coupling, and its ions at that structure, its Hartree–Fock orbitals and its dipole in small fields, in PySCF (5 atoms): 265 s on 4 vCPUs (AMD EPYC).", "ωB97X-D3(BJ) single points of a neutral and its cation, with the neutral's Hartree–Fock orbitals and G0W0 levels, in PySCF (5 atoms): 29 s on 4 vCPUs (Intel Xeon)."]}